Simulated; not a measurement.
{"formula": "Ni2PtIn", "space_group": "I4/mmm", "property": "optical response and colour of a metal", "method": {"name": "r²SCAN", "program": "dft", "known_error": "In our tests on 21 metals, its reflectance near 633 nm missed the measured one by 4 percentage points in the median, but by 19 to 28 in copper, TiN and AuAl₂, and in an earlier test by 38 in VN."}, "notes": ["The spectrum is that of independent particles, without local fields or spin–orbit coupling. The free electrons' damping isn't calculated, but taken as 0.1 eV. The transitions between bands are smeared by 0.1 eV, and their lifetimes, which would smooth peaks and dips, are left out.", "A reflectance is a flat surface's at normal incidence, and the colour is that of its mirror reflection in daylight. They and ε are means over polarisations. The film is free-standing and has that mean ε, and the sunlight is AM1.5G. The sphere is far smaller than the wavelength, and a value for a range is a mean over photon energy.", "The lowest plasmon is taken as the first energy at which ε₁ rises through zero with an ε₂ under 2, or under 5 if that zero is sharp."], "values": {"unscreened_plasma_energy_of_free_electrons_eV": 4.5, "least_unscreened_plasma_energy_over_polarisations_eV": 3.94, "polarisation_of_plasmon_and_onset": "along c", "lowest_plasmon_eV": null, "interband_onset_eV": null, "reflectance_percent": {"450 nm": 49, "550 nm": 59, "633 nm": 63, "650 nm": 64}, "permittivity_at_633_nm": {"ε1": -8.8, "ε2": 18}, "interband_ε2": {"0.5 eV": 67, "0.75 eV": 70, "1 eV": 42, "1.25 eV": 35, "1.5 eV": 31, "2 eV": 17, "3 eV": 11, "5 eV": 6.6}, "plasmonic_quality_−ε1/ε2_at_633_nm": 0.48, "colour_CIELAB": {"L*": 81, "a*": 0, "b*": 9, "C*": 9}, "sunlight_absorbed_by_an_opaque_piece_percent": 36, "daylight_through_a_10_nm_film_percent": 28, "width_of_hyperbolic_range_eV": 0.0, "absorption_of_a_small_sphere_in_water_um2_per_um3": {"400 to 700 nm": 20, "700 to 1350 nm": 4.3}, "mean_interband_ε2_from_800_to_2500_nm": 48}, "structure": {"cell": {"a": 4, "c": 6.935}, "sites": [["Ni", "4d", 0, 0.5, 0.25], ["Pt", "2a", 0, 0, 0], ["In", "2b", 0, 0, 0.5]], "relaxed_in": "r²SCAN", "starting_structure": "a calculated one from the Alexandria database"}, "ground_state": {"method": "r²SCAN", "program": "dft", "energy_above_hull_meV_per_atom": 126, "magnetic_order": "none"}, "notes_on_the_results": {"notes": ["The free electrons' plasma energy is 4.50 eV (3.9 across c and 5.4 along c). The plasmon is given for light polarised along c, where the crystal conducts best. That polarisation's ε₁ first rises through zero at 4.37 eV, but with an ε₂ of 4.8 that is too damped to count as a plasmon. With such a loss a zero counts only if its width is under a fifth of its energy, and this one's width is 1.74 eV. That polarisation has no plasmon up to 24 eV.", "Up to 8 eV, the mean ε₂ of the transitions between bands has local peaks of 71 at 0.6 eV and 8.1 at 6.0 eV. For light polarised along c, the ε₂ of the transitions between bands is already over 1 at 0.3 eV, the lowest energy that is looked at, so no onset is given.", "Between 0.5 and 5 eV, a small sphere of it in water absorbs with its most prominent peak at 4.05 eV, where its cross-section for each volume is 56 μm² per μm³ and ε is −1.5 + 5.7i for the polarisation that absorbs most. The sphere's plasmon needs ε₁ near −3.5 and a small ε₂.", "From 4.08 eV to 4.37 eV, ε₁ is negative for one polarisation and positive for another, and that is the widest of several such stretches. But to count as hyperbolic it has to be larger in size than ε₂ in both, and no such range is 0.05 eV wide. Within that stretch it comes nearest at 4.24 eV, where ε is 0.95 + 7.0i across c and −0.66 + 5.1i along c.", "The remaining notes are on the crystal's structure and ground state.", "Another structure of this formula, one built by analogy with a form of Ni₂PtGa, in space group P4/mmm, lies 42 meV per atom below the crystal."]}, "run_times": {"this_property": ["r²SCAN single point with independent-particle optics (4 atoms, 1,024 k-points, 69 bands, k·p interpolation between the k-points): 87 s on 4 vCPUs (Intel Xeon)."]}}